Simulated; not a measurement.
{"formula": "BaSn2S3", "space_group": "P2_1/m", "property": "band gap", "method": {"name": "HSE06, without phonons or spin–orbit coupling, but for the values that name the coupling", "program": "dft", "known_error": "In our tests on 150 semiconductors to which it gave 1 to 4 eV, HSE06 missed the measured gap by 0.3 eV on average, and was up to about 1 eV too narrow in ionic ones."}, "notes": ["The change that spin–orbit coupling makes to the gap is from HSE06 made self-consistent with it.", "Coordinates of k are in the reciprocal axes of the conventional cell."], "caution": "The crystal's structure or ground state is in some doubt; see the notes after the results.", "values": {"band_gap_eV": 1.85, "gap_type": "direct", "valence_top_at": "zone-boundary point k = (0.5, 0, −0.5)", "conduction_bottom_at": "zone-boundary point k = (0.5, 0, −0.5)", "least_direct_gap_eV": 1.85, "band_gap_with_spin_orbit_eV": 1.83, "least_direct_gap_with_spin_orbit_eV": 1.83}, "structure": {"cell": {"a": 6.162, "b": 13.522, "c": 11.844, "beta": 100.9}, "sites": [["Ba", "2e", 0.1207, 0.25, 0.476], ["Ba", "4f", 0.2067, 0.0782, 0.871], ["Sn", "2e", 0.6169, 0.25, 0.7933], ["Sn", "2e", 0.8427, 0.25, 0.1009], ["Sn", "4f", 0.2212, 0.5511, 0.4488], ["Sn", "4f", 0.4547, 0.1142, 0.2266], ["S", "2e", 0.2484, 0.25, 0.0701], ["S", "2e", 0.5725, 0.25, 0.3785], ["S", "2e", 0.9597, 0.25, 0.7174], ["S", "4f", 0.0876, 0.0792, 0.2897], ["S", "4f", 0.2576, 0.6069, 0.0505], ["S", "4f", 0.408, 0.0714, 0.6138]], "relaxed_in": "r²SCAN+rVV10", "starting_structure": "a measured one from the Crystallography Open Database"}, "ground_state": {"method": "r²SCAN+rVV10", "program": "dft", "energy_above_hull_meV_per_atom": 0, "band_gap_eV": 1.53, "band_gap_with_spin_orbit_eV": 1.52, "magnetic_order": "none"}, "notes_on_the_results": {"notes": ["The remaining notes are on the crystal's structure and ground state.", "Learned potentials relaxed some other structures of this formula and put them higher, and DFT didn't calculate them, so one may still be lower."]}, "run_times": {"this_property": ["HSE06 single point with band energies, 2 runs (36 atoms, 6 k-points): 38 s (bands at 1 k-point) and 55 s (bands at 6 k-points) on 32 vCPUs (AMD EPYC).", "HSE06+SOC single point with band energies (36 atoms, 6 k-points, bands at 1 k-point): 8.6 min on 32 vCPUs (Intel Xeon).", "Together these used 5.4 vCPU-hours."]}}